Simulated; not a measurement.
{"formula": "FeMoO4Cl", "space_group": "P4/nmm", "property": "magnetocrystalline anisotropy and orbital moments", "method": {"name": "r²SCAN with spin–orbit coupling, in the projected form, by second variation", "program": "dft", "known_error": "On insulators with first-row d³ or high-spin d⁵ ions in our tests, it missed the measured anisotropy by up to 0.35 meV per magnetic atom. On eight of those in the DFT code, second variation missed by up to 0.13 meV, which was half of that crystal's measured value, and gave the wrong sign for one with a tiny anisotropy. r²SCAN has no unique form for spins that can tilt. On 60 random magnets with small cells, in the DFT code but with older PAW data and coarser k-meshes, the spin–orbit part in its multicollinear form, which we trust less, differed from the projected form's by a median of 21%, and had the other sign for 6. In the projected form, second variation came within 10% of self-consistent runs for 56 of the 58 of those that had both."}, "notes": ["None of the insulators with first-row d³ or high-spin d⁵ ions that we set against measurement had a measured anisotropy over 0.3 meV per magnetic atom. Where the calculated one was larger, PBE and r²SCAN have differed by as much as a factor of two or three.", "The anisotropy is for 0 K, and includes the dipolar energy. We haven't tested the orbital moments against measurements.", "The remaining notes are on the crystal's structure and ground state.", "In our tests on oxides, the gap in r²SCAN with a U missed measured ones by 0.5 eV on average, and was about as often too wide as too narrow.", "r²SCAN+U can choose the wrong magnetic order, or give one to a crystal that really has none."], "values": {"anisotropy_constant_MJ_per_m3": -0.88, "anisotropy_energy_meV_per_magnetic_atom": -0.65, "easy_plane_at_right_angles_to": "c", "direction_is_clear_of_the_known_error": true, "orbital_moments_μB": {"spins along c": {"Fe": 0.009, "Cl": 0.002}, "spins along [110]": {"Fe": 0.019, "Cl": 0.006}}}, "structure": {"origin_choice": 2, "cell": {"a": 6.712, "c": 5.276}, "sites": [["Fe", "2c", 0.25, 0.25, 0.2674], ["Mo", "2a", 0.75, 0.25, 0], ["O", "8i", 0.25, 0.5367, 0.1951], ["Cl", "2c", 0.25, 0.25, 0.6925]], "relaxed_in": "r²SCAN+U (U = 2.5 eV on Fe and 2.7 eV on Mo)", "starting_structure": "a measured one from the Crystallography Open Database"}, "ground_state": {"method": "r²SCAN+U", "program": "dft", "energy_above_hull_meV_per_atom": 0, "magnetic_order": "antiferromagnetic"}, "notes_on_the_results": {"notes": ["In the calculated order, spins are opposed in all of the Fe–Fe pairs at 5.28 Å and in half at 5.34 Å. The real crystal's pattern can be another.", "Spin–orbit coupling is added to the collinear state by second variation. In r²SCAN the spin moments within atomic spheres are Fe ±3.82, O ±0.07, Cl ±0.16 μB. This calculation leaves out the U, so its moments and gap differ from the ground state's. Without spin–orbit coupling, and on a rough k-mesh, the gap is about 1.9 eV.", "The spins lie in the plane at right angles to c. Along c they cost 0.65 meV per magnetic atom more, so K = −0.88 MJ/m³. The order has less symmetry than the crystal, and these directions are for one of its domains.", "In meV per magnetic atom, the energy along [110] less that along c is made of −0.62 from spin–orbit coupling in second variation and −0.03 from the dipolar fields between the atoms (without a sample's shape). Half the change in each element's spin–orbit energy is Fe −0.43, Mo −0.04, O +0.03, Cl −0.18. That splits what two elements cause together equally between them, and would add up to the first part if second order were exact.", "Orbital moments are means over a site's atoms, projected on orthogonalised (Löwdin) atomic orbitals, in second variation, and positive where parallel to the atom's spin.", "The dipolar part is summed over the spin density of the run without spin–orbit coupling. It leaves out each atom's field on itself, taking an atom to be all the points that lie nearest to it. With touching spheres as the atoms, it would be −0.02 meV per magnetic atom, in place of −0.03.", "In its projected form, r²SCAN sees the spin density only along the direction that is being tested, so a tilt of the spins away from that direction has no exchange field.", "The finest k-mesh has 216 points, with a smearing of 0.05 eV. The directions are compared by their free energies at that smearing. The PAW data and the cutoff, of 594 eV, are the defaults of the DFT code."]}, "run_times": {"this_property": ["r²SCAN single point (28 atoms, 3×3×3 k-mesh, spin-polarised): 28 s on 8 vCPUs (Intel Xeon).", "NumPy and SciPy, dipolar sum over the spin density: 31 s on 8 vCPUs (Intel Xeon).", "r²SCAN single point with force-theorem magnetic anisotropy, continued from the converged state (28 atoms, 3×3×3 k-mesh, 6×6×6 k-mesh for the non-self-consistent bands, spin-polarised): 3.2 min on 8 vCPUs (Intel Xeon).", "Together these used 33 vCPU-minutes."]}}